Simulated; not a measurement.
{"formula": "ScHfTaO6", "space_group": "P4_2nm", "property": "spin–orbit splittings at the band edges", "method": {"name": "r²SCAN with spin–orbit coupling", "program": "dft", "known_error": "In our tests on 11 semiconductors with no atom heavier than tellurium, r²SCAN's split-off energies were typically 5% under the measured ones (in Carrier and Wei, arXiv:cond-mat/0403409), while its gaps are usually too narrow, and its spin splittings have had only one test against measurement (Sakano et al., arXiv:1205.3005)."}, "notes": ["The bands, and so the gap, were made self-consistent with spin–orbit coupling, with no atom moved.", "Coordinates of k are in the reciprocal axes of the conventional cell.", "The remaining notes are on the crystal's structure and ground state.", "In a wide-gap oxide of Ti, V, Nb, Ta, Mo or W, the gap in r²SCAN is typically 0 to 15% below the measured edge of absorption, by our tests."], "structure": {"cell": {"a": 4.789, "c": 9.481}, "sites": [["Sc", "2a", 0, 0, 0], ["Hf", "2a", 0, 0, 0.3329], ["Ta", "2a", 0, 0, 0.6671], ["O", "4c", 0.1904, 0.1904, 0.5073], ["O", "4c", 0.1931, 0.1931, 0.8248], ["O", "4c", 0.2046, 0.2046, 0.1698]], "relaxed_in": "r²SCAN", "starting_structure": "a calculated one from the Alexandria database"}, "values": {"r²SCAN_gap_without_the_coupling_eV": 3.98, "r²SCAN_gap_with_the_coupling_eV": 3.95, "valence_top_at": "Γ", "conduction_bottom_at": "near k = (0.25, 0, 0)", "valence_spin_splitting_meV": 0, "valence_spin_splitting_coefficient_α_eV_Å": "under 0.05", "conduction_spin_splitting_meV": 14}, "ground_state": {"method": "r²SCAN", "program": "dft", "energy_above_hull_meV_per_atom": 29, "magnetic_order": "none"}, "notes_on_the_results": {"notes": ["Without the coupling, neither edge is a threefold level that lies clear of the other bands, so no split-off energy is given.", "Spins at the valence edge: the band's two branches lie within 1 meV of each other. Near Γ they have no splitting that is linear in k, or one with a coefficient under 0.05 eV Å.", "Spins at the conduction edge: the band's two branches lie 14 meV apart. The edge is a valley away from the k-points at which time reversal makes them meet, so it has no linear coefficient."]}, "run_times": {"this_property": ["r²SCAN+SOC single point with band energies (18 atoms, 75 k-points, with a search for the band edges over many further k-points): 55 s on 16 vCPUs (AMD EPYC)."]}}